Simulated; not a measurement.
{"material": "amorphous Sn₅Se₉₅", "nominal_atomic_percent": {"Se": 95.0, "Sn": 5.0}, "how_its_cells_were_made": "A learned potential (a NEP) cooled 6 melts of about 100 atoms (starting temperature 1200 K) at 0.7 K/ps, under 0.3 GPa, and another, PET-MAD, annealed them. VASP, in r²SCAN+rVV10 without spin, then relaxed each glass's atoms and volume at 0 K. The melts were cooled under a load, which was chosen to bring six trial glasses near their measured densities. So fast a quench leaves more disorder than a real glass has, and the composition may really crystallise or unmix.", "cell": "Number 4 of 6. One cell's values scatter about the glass's.", "atoms_in_the_cell": {"Se": 95, "Sn": 5}, "structure": {"method": "A learned potential's quench, last relaxed in r²SCAN+rVV10 by our DFT code.", "cubic_cell_side_angstrom": 14.576, "positions_angstrom": {"Se": [[1.66, 14.52, 14.29], [2.85, 7.01, 8.5], [6.38, 6.27, 7.72], [13.32, 12.17, 2.05], [9.37, 8.73, 6.66], [8.4, 5.85, 5.14], [5.04, 0.47, 13.6], [11.36, 10.92, 11.9], [12.01, 8.34, 4.14], [7.7, 13.81, 0.97], [11.68, 3.24, 0.84], [8.75, 0.93, 7.43], [2.64, 4.07, 4.27], [9.69, 4.6, 6.73], [11.87, 6.75, 7.72], [10.46, 10.58, 7.81], [2.41, 10.09, 5.83], [11.9, 5.76, 9.87], [9.67, 9.76, 13.07], [6.69, 0.22, 6.54], [11.29, 12.34, 5.2], [3.64, 8.48, 13.79], [11.17, 13.59, 14.05], [5.64, 3.73, 10.03], [7.99, 1.75, 3.63], [12.07, 13.68, 3.34], [3.86, 5.03, 1.04], [7.89, 14.05, 3.38], [8.77, 12.06, 8.39], [14.54, 2.51, 4.21], [2.03, 6.25, 3.64], [2.36, 9.34, 1.11], [0.59, 4.02, 13.03], [9.8, 5.8, 3.25], [4.45, 0.36, 2.54], [0.95, 0.79, 3.04], [0.78, 3.08, 0.59], [6.39, 0.32, 11.68], [7.84, 10.84, 2.23], [10.57, 0.22, 10.61], [10.57, 9.11, 0.55], [8.14, 11.36, 10.56], [5.5, 11.71, 13.8], [7.13, 2.57, 11.44], [2.51, 3.97, 6.64], [3.66, 4.26, 11.29], [3.71, 11.62, 7.16], [5.77, 9.4, 14.05], [12.6, 9.26, 10.76], [8.78, 5.68, 12.05], [1.91, 10.0, 10.35], [14.13, 11.68, 13.42], [7.65, 7.61, 9.2], [5.27, 6.68, 2.27], [10.64, 7.05, 11.41], [3.24, 8.04, 10.57], [12.34, 1.51, 5.26], [12.79, 3.18, 7.03], [2.89, 0.97, 12.59], [7.12, 6.83, 0.96], [11.55, 3.99, 13.19], [7.42, 9.73, 5.83], [4.68, 11.96, 11.56], [5.97, 10.44, 10.39], [10.77, 2.29, 3.83], [2.91, 0.14, 4.29], [14.47, 5.9, 2.52], [7.03, 7.15, 11.4], [11.96, 0.57, 12.52], [9.35, 0.55, 0.08], [5.57, 2.4, 2.74], [4.16, 9.59, 4.33], [12.19, 0.13, 8.94], [14.06, 7.56, 7.42], [13.52, 7.97, 2.32], [0.53, 14.29, 6.38], [0.73, 7.7, 13.81], [3.82, 0.59, 8.95], [4.62, 7.69, 7.11], [3.84, 10.77, 2.33], [0.59, 12.92, 10.23], [13.39, 5.56, 13.23], [0.97, 1.97, 9.75], [8.52, 4.95, 1.5], [1.99, 4.16, 9.66], [8.49, 3.17, 8.11], [13.12, 12.55, 9.14], [13.44, 1.66, 0.68], [1.76, 12.18, 14.19], [5.72, 13.81, 8.45], [7.51, 8.97, 3.61], [5.25, 4.49, 13.87], [13.95, 9.9, 7.53], [0.37, 11.42, 3.63], [10.17, 10.95, 1.94]], "Sn": [[13.1, 10.47, 5.13], [6.79, 2.49, 0.19], [0.62, 2.21, 7.15], [2.13, 13.4, 8.16], [0.18, 9.49, 12.19]]}}, "density": {"method": "The volume that VASP's r²SCAN+rVV10 gave after the learned potential's quench.", "known_error": "It was about 4% under the measured density in 32 chalcogenide glasses and films.", "g_per_cm3": 4.34}, "thermal_conductivity": {"method": "Calculated by the harmonic theory of Allen and Feldman, in r²SCAN+rVV10 without spin, by our plane-wave PAW DFT code. That relaxed the cell's atoms again at its volume, to 0.003 eV/Å, and found its force constants by perturbation theory, at 300 eV and Γ. They were interpolated to 4×4×4 wavevectors, with the long-ranged forces of the Born charges. A mode's diffusivity sums its couplings to the others by the heat flux, and we gave that sum's delta function a Gaussian's standard deviation of 0.34 meV, which is four spacings of the lower half of the modes. The modes have Bose–Einstein statistics, and the structure is frozen at every temperature. Anharmonicity, the long free paths of sound waves, any electrons' heat and a film's interfaces are left out.", "known_error": "It usually reads low, and it failed its check on changes. For about 35 chalcogenide glasses and films at room temperature, it gave a median of about 0.75 of the measured value, and 0.6 to 1.15 for eight in ten. Most bulk selenides read about 0.7, as did Ge₂Sb₂Te₅, the best-measured film, while one laboratory's films and two Te-rich glasses mostly read high. It followed the changes among bulk Ge–Ga–Se glasses, but among like tellurides it did worse than assuming none. Other temperatures are unchecked, and many such glasses soften or crystallise below 600 K.", "at_300_k_w_per_m_k": 0.139, "along_x_y_and_z_at_300_k_w_per_m_k": [0.137, 0.127, 0.153], "by_temperature_w_per_m_k": {"100 K": 0.128, "150 K": 0.134, "200 K": 0.137, "250 K": 0.138, "300 K": 0.139, "400 K": 0.14, "500 K": 0.14, "600 K": 0.14}}, "dielectric_response": {"method": "Perturbation theory in r²SCAN+rVV10 by our DFT code, on one shifted k-point, with the ions' part from the harmonic modes at Γ. One soft mode can dominate that part in a cell.", "known_error": "These weren't checked against measurements, and defect levels in a quenched cell's gap can inflate them. In 99 chalcogenide cells the electronic constant was a median 6% above that of a method in VASP, and the static one 9%. In this cell, the program warned that the k-points may be too few for this response.", "electronic_dielectric_constant": 8.95, "static_dielectric_constant": 15.2, "mean_born_charges_e": {"Se": -0.15, "Sn": 2.92}}, "run_times": ["r²SCAN+rVV10 relaxation, perturbation theory with a field and Allen–Feldman sums in our DFT code (100 atoms): 1,109 s on 16 vCPUs (AMD EPYC)."]}